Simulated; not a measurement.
{"formula": "BaPt2P3", "space_group": "P2_1/c", "property": "infrared spectrum", "method": {"name": "r²SCAN, from the harmonic vibrations at Γ and the Born charges", "program": "dft", "known_error": "In our tests of r²SCAN on 200 measured infrared and Raman lines of 41 crystals, half of the frequencies were within 1.6% and nine in ten within 7%, soft ones worst, but no intensity was compared with a measurement."}, "notes": ["By symmetry, the optical modes are 15Ag + 15Bg, seen in Raman spectra alone; and 20Au + 19Bu, seen in infrared spectra alone.", "Only a few kinds of bond are examined in naming a mode's motion, so it may also stretch others.", "The lines are at their harmonic, transverse frequencies. Stability away from Γ wasn't calculated. Intensities are areas, averaged over directions and for a mole of the formula as it's written. A relative one has the largest as 100, and is null where symmetry forbids the line. Brackets give the direction of the field that is absorbed. Only the main shares of the kinetic energy are given.", "The values leave out spin–orbit coupling."], "caution": "Some of these results are doubtful; see the notes after them.", "structure": {"cell": {"a": 8.365, "b": 5.802, "c": 11.7, "beta": 106.78}, "sites": [["Ba", "4e", 0.2403, 0.0861, 0.3521], ["Pt", "2a", 0, 0, 0], ["Pt", "2b", 0.5, 0, 0], ["Pt", "4e", 0.3384, 0.5161, 0.1613], ["P", "4e", 0.0693, 0.1207, 0.5699], ["P", "4e", 0.2757, 0.6158, 0.5829], ["P", "4e", 0.4551, 0.1522, 0.1746]], "relaxed_in": "r²SCAN", "starting_structure": "a calculated one from the Materials Project"}, "values": {"infrared_active_lines": 39, "strongest_line_cm-1": null}, "ground_state": {"method": "r²SCAN", "program": "dft", "energy_above_hull_meV_per_atom": 0, "magnetic_order": "none"}, "notes_on_the_results": {"notes": ["In r²SCAN the gap is only 0.18 eV, under the 0.3 eV that we ask of an infrared spectrum. So the spectrum's numbers are only as calculated, and none but the number of lines counts as a value.", "The second strongest line, at 302 cm⁻¹, is 93% as strong as the strongest, so a small error could make them change places.", "The Born charges, as means over directions and each element's atoms, are 3.07 for Ba, −2.38 for Pt and 0.56 for P. A line's dipole needn't follow from the mean Born charges, since their principal values run from 2.46 to 3.97 for Ba, from −4.38 to 0.01 for Pt and from −1.33 to 1.78 for P.", "The remaining notes are on the crystal's structure and ground state.", "In r²SCAN, a gap as narrow as this crystal's is often half the real one, or less."]}, "run_times": {"this_property": ["r²SCAN DFPT Γ-point phonons, permittivity and Born charges with their ground state (24 atoms, 80 k-points, further k-points of its own for the field's response): 12 min on 16 vCPUs (AMD EPYC)."]}}